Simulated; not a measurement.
{"step": "TiI4* + AlH2* → AlH2I* + TiI3*", "face": "γ-TiAl(110)", "about": "Part of a network of reactions for the thermal atomic layer deposition of TiAl on itself. The slab was cut from the crystal at rev-vdW-DF2's lattice (a = 2.808, c = 4.064 Å), and is 8.4 Å thick, with its lowest 57% of atoms held and Al outermost. Its indices are those of the usual four-atom cell, whose a is √2 times that one. In rev-vdW-DF2 it had the lowest surface energy, by only 1 to 3%, of 8 endings of 5 low-index faces that aren't polar, each in its smallest cell, at chemical potentials midway between those of the film's equilibria with its two neighbouring solids. In rev-vdW-DF2's tests of this slab with Cl, CO and an adatom, a finer k-mesh than the energies' moved an energy of adsorption by up to 0.02 eV (1.3%), a wider cell (where the site was the same) by 0.02 eV (1.4%), and more held layers by 0.09 eV (6.0%), where the percentages are of those energies' mean size. The film is taken to be this form of the crystal, though it may grow in another, or be amorphous. The clean slab has no moment in rev-vdW-DF2, but r²SCAN+rVV10 has a magnetic state that is 5 meV an atom lower, which isn't used.", "method": "Plane-wave PAW DFT in our DFT code. rev-vdW-DF2 made the structures and vibrations, from starts that learned potentials proposed, and r²SCAN+rVV10, optB88-vdW and RPBE are single points on those structures. optB88-vdW is close kin to rev-vdW-DF2, so their agreement shows little, and RPBE has no dispersion, so it binds large fragments too weakly. A star marks what is adsorbed. Each fragment is alone in its cell on a clean face, where a film that grows is crowded and rough. Energies are electronic, with no zero-point energy unless they say so. The slab is Al48Ti36, with its lowest 48 atoms held, in a cell of 1.37 nm² by 27.5 Å, with a dipole correction. Its k-mesh is 2×2 shifted for structures and 3×3 for energies, which are extrapolated from a Gaussian smearing of 0.2 eV. Each energy had a search for lower electronic states. rev-vdW-DF2's also tested for a magnet, and the other methods have spin only where it found one. Wavenumbers are with the slab held still, so by the reduced mass the stretch of a bond to one of its atoms is too low, by up to about half where that atom is much the lighter. Reactants and products are each at their lowest found, and apart, from runs that aren't among those timed here. For a metal complex that any cycle doses, a whole silane, H2, O2, O3 and N2O, that is only among the forms in which it lands from the gas. Atoms count as bonded within 1.22 times the sum of their covalent radii plus 0.1 Å, and hollows of different stacking aren't told apart.", "search": "The learned potential PET-MAD began 36 scans and 80 guesses with the bonds half made, and refined the lowest. Another learned potential climbed from 32 copies of the lowest tops. DFT tried 2 of the lowest paths, and a lower one may exist. Moves between sites and conformers are taken to be faster than the step. One calculator jumped between all these structures, which is the likely cause of any warning on its trajectory's energy.", "known_errors": ["Against 15 barriers of small molecules on Ru, Rh, Ir and NiAl, derived from measurements (three are those of functionals that match molecular beams, one of them RPBE), the mean absolute error was 0.41 eV (46% of the mean size) in rev-vdW-DF2, 0.50 (55%) in r²SCAN+rVV10, 0.35 (39%) in optB88-vdW and 0.16 (18%) in RPBE. On average rev-vdW-DF2 put the 7 from the gas 0.56 eV (77%) too low, the 5 splittings on the surface 0.29 eV (31%) too low and the 3 recombinations 0.28 eV (22%) too high. In rev-vdW-DF2, 29 differences between them of over 0.2 eV (0.87 on average) were 58% off, and 86% had the right sign. So rev-vdW-DF2 missed our pass mark (0.2 eV and 25%, with differences under 50% off and 85% right in sign). RPBE met it. Trends between faces are barely tested. No measured case had a halogen, a precursor or a large ligand, or was on Mo or a silicide.", "In all 26 whole reactions that were checked against tabulated enthalpies (of metal halides, carbonyls and RuO₄), all four methods put the way from the gaseous precursor to the film too far uphill, by a mean 1.6 to 1.9 eV a molecule (47% to 57% of the mean size). Their spread doesn't show this error, and how it's shared among the steps is unknown.", "A random 162 steps were searched again on PET-MAD alone, about three times as hard and from another seed. In rev-vdW-DF2 its top was over 0.1 eV lower (about 14% of a typical barrier) in 24, and that much higher in 11. Only 10 of the lower ones were converged saddles that lead to the products, and those were at most 0.5 eV lower.", "As a test of the program alone, VASP made r²SCAN+rVV10 single points on the same structures for 1099 steps of smaller fragments without spin. Its barriers differed from our DFT code's by a mean 0.004 eV (0.6% of their mean size), and by at most 0.03."], "outcome": "On the lowest proposed path DFT couldn't converge this step's saddle, so the barrier is only an estimate, which may be too high or too low. The top is no stationary point: DFT relaxed it with its reacting coordinates held where PET-MAD's path was highest, and with springs on any other bond within the adsorbate that was about to part. ", "reaction_energy_eV": {"rev-vdW-DF2": -1.84, "r²SCAN+rVV10": -2.02, "optB88-vdW": -1.67, "RPBE": -1.39, "range": "0.63 eV, 36% of their mean size (0.35 eV without RPBE)", "signs": "agree"}, "in_rev-vdW-DF2": {"apart": {"TiI4*": "I to 1 Al (×3)", "AlH2*": "Al to 4 Al and 1 Ti; H to 1 Al", "AlH2I*": "Al to 4 Al and 1 Ti; H to 1 Al and 2 Ti; H to 1 Al", "TiI3*": "Ti to 4 Al and 1 Ti; I to 1 Al (×3)"}, "at_the_top": {"bonds_to_the_slab_Å": {"I2–Al(s)": [2.99], "I4–Al(s)": [3.05], "I5–Al(s)": [3.02], "Al6–Al(s)": [2.61, 2.85, 2.91], "Al6–Ti(s)": [2.65], "H8–Al(s)": [1.72]}, "own_bonds_Å": {"Ti1–I2": 2.65, "Ti1–I3": 2.56, "Ti1–I4": 2.63, "Ti1–I5": 2.62, "Al6–H7": 1.6, "Al6–H8": 1.82}, "bader_charge_e": -1.29, "bader_charges_e": {"Ti1": 1.45, "I2": -0.56, "I3": -0.45, "I4": -0.55, "I5": -0.54, "Al6": 0.92, "H7": -0.69, "H8": -0.88}, "work_function_eV": {"clean": 4.29, "with_it": 4.75}, "d_band_centre_of_the_bonded_atoms_when_clean_eV": 1.13, "moment_of_the_cell_μB": 0.48, "largest_move_of_a_slab_atom_Å": 0.25, "wavenumbers_cm-1": "10 13 15 24 25 32 42 50 54 59 63 120 124 202 256 257 260 303 360 468 494 1042 1367 1830", "structure_Å": "Ti1 0.00 0.00 3.97; I2 2.40 -0.70 3.08; I3 -0.04 -0.03 6.53; I4 -0.72 2.34 3.02; I5 -1.81 -1.61 2.99; Al6 -3.67 -4.74 1.31; H7 -3.19 -5.03 2.80; H8 -5.14 -3.75 1.76; Al(s) 2.53 -0.87 0.10; Al(s) -1.43 1.92 0.08; Al(s) -1.42 -0.91 0.08; Ti(s) -3.49 -5.10 -1.31; Al(s) -5.59 -6.47 -0.02; Al(s) -1.36 -3.73 -0.02; Al(s) -5.73 -3.64 0.15"}}, "notes": ["TiI4* is taken as it lands from the gas, with no full bond from its Ti to the slab. A form with one may be much lower, and may be the one in which it lands on another face."], "doubts": ["Some of these results are doubtful; see the notes after them."], "notes_on_the_results": {"doubts": ["TiI4* has a moment, but r²SCAN+rVV10 would make the whole slab a magnet. So that method ran without spin, and its energy includes rev-vdW-DF2's change with spin, of -0.06 eV.", "TiI4* has a moment in RPBE that differs from rev-vdW-DF2's by over 2 μB, so that energy may include the slab's own magnetism.", "AlH2I* is 0.13 eV higher in rev-vdW-DF2 in the lowest pose found with no bond past the usual limit.", "The top has a moment, but r²SCAN+rVV10 would make the whole slab a magnet. So that method ran without spin, and its energy includes rev-vdW-DF2's change with spin, of -0.05 eV.", "The top has a moment in RPBE that differs from rev-vdW-DF2's by over 2 μB, so that energy may include the slab's own magnetism."]}, "run_times": ["a search for a fragment's poses with the learned potential PET-MAD (89 atoms): 401 s on 16 vCPUs (AMD EPYC).", "a search for a step's saddles with the learned potential PET-MAD (92 atoms): 2,494 s on 16 vCPUs (AMD EPYC).", "rev-vdW-DF2 search for a saddle and its ends in our DFT code, with the learned potential PET-MAD choosing the steps (92 atoms): 8,883 s on 16 vCPUs (AMD EPYC).", "rev-vdW-DF2 relaxation of a slab in our DFT code (84 atoms): 24 s on 16 vCPUs (AMD EPYC).", "rev-vdW-DF2 single point on a slab in our DFT code, with a search for lower electronic states, 4 runs (84 to 92 atoms): 22 to 828 s each on 16 vCPUs (AMD EPYC, Intel Xeon).", "r²SCAN+rVV10 single point on a slab in our DFT code, with a search for lower electronic states, 2 runs (84 to 92 atoms): 122 to 703 s each on 16 vCPUs (AMD EPYC, Intel Xeon).", "optB88-vdW single point on a slab in our DFT code, with a search for lower electronic states, 2 runs (84 to 92 atoms): 37 to 983 s each on 16 vCPUs (AMD EPYC, Intel Xeon).", "RPBE single point on a slab in our DFT code, with a search for lower electronic states, 2 runs (84 to 92 atoms): 27 to 648 s each on 16 vCPUs (AMD EPYC, Intel Xeon).", "searches for saddles and their ends with a learned potential, and not DFT (92 atoms): 9 s on one shared H100.", "rev-vdW-DF2 force constants of an adsorbate by finite differences in our DFT code, 2 runs (92 atoms): 747 to 1,138 s each on 16 vCPUs (Intel Xeon)."]}